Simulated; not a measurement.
{"formula": "Fe2MnGa", "space_group": "Fm-3m", "property": "formation and cohesive energy", "units": {"formation energy": "eV per atom", "cohesive energy": "eV per atom"}, "notes": ["These energies are for 0 K, without zero-point motion, and without spin–orbit coupling unless their method names it.", "The starting structure is a calculated one from the Materials Project, with 4 atoms in the primitive cell.", "Each ground state has the lowest of a few collinear magnetic orders, which needn't be the real crystal's.", "A method without structure_from relaxed the crystal itself. Its time sums all of its runs on this crystal, with any search of magnetic orders. A method with structure_from starts from that ground state, whose runs its time leaves out, and so does one with relaxed_again_from, which then relaxes the crystal by its own method. Runs on elements and free atoms, which many crystals share, are mostly left out too. Machines differ, so like runs' times can differ severalfold. K-points are counted before symmetry."], "calculated": {"learned potentials": [{"method": "MACE-MPA-0 (a learned potential that was trained on PBE), at its own relaxed structure and not DFT's", "program": "UPET 0.3.1; MACE 0.3.16; ASE 3.30", "qualified_as": {"formation energy": "in space group I4/mmm"}, "values": {"formation energy": -0.056}, "vCPU_hours": 0.65, "longest_run": "The learned potentials MACE-MPA-0, PET-MAD, PET-OMat and PET-OMATPES, relaxation in each (10 atoms): 41 s on 4 vCPUs (AMD EPYC)", "time_is_shared_with": ["PET-OMATPES", "PET-OMat"]}, {"method": "PET-OMat (a learned potential that was trained on PBE), at its own relaxed structure and not DFT's", "program": "UPET 0.3.1; MACE 0.3.16; ASE 3.30", "qualified_as": {"formation energy": "in space group I4/mmm"}, "values": {"formation energy": -0.033}, "vCPU_hours": 0.65, "longest_run": "The learned potentials MACE-MPA-0, PET-MAD, PET-OMat and PET-OMATPES, relaxation in each (10 atoms): 41 s on 4 vCPUs (AMD EPYC)", "time_is_shared_with": ["PET-OMATPES", "MACE-MPA-0"]}, {"method": "PET-OMATPES (a learned potential that was trained on r²SCAN), at its own relaxed structure and not DFT's", "program": "UPET 0.3.1; MACE 0.3.16; ASE 3.30", "qualified_as": {"formation energy": "in space group I4/mmm"}, "values": {"formation energy": -0.1}, "vCPU_hours": 0.65, "longest_run": "The learned potentials MACE-MPA-0, PET-MAD, PET-OMat and PET-OMATPES, relaxation in each (10 atoms): 41 s on 4 vCPUs (AMD EPYC)", "time_is_shared_with": ["PET-OMat", "MACE-MPA-0"], "notes_on_the_results": {"notes": ["In our tests against r²SCAN, PET-OMATPES's formation energies were typically 0.05 eV too low for each Mn (with a scatter of 0.07) and 0.1 eV too high for each Fe (with a scatter of 0.15)."]}}], "the local density approximation": [{"method": "LDA", "program": "our DFT code", "notes": ["Its PAW files were made for PBE, and in tests two programs' LDA formation energies typically differed by 0.01 eV per atom, and by 0.02 in oxides."], "values": {"formation energy": -0.055}, "magnetic_order": "antiferromagnetic", "vCPU_hours": 1.5, "longest_run": "Our DFT code, LDA single point (16 atoms, 1,728 k-points, spin-polarised): 76 s on 16 vCPUs (AMD EPYC)"}], "GGAs": [{"method": "AM05", "program": "VASP 6.6.1", "values": {"formation energy": -0.112}, "magnetic_order": "antiferromagnetic", "notes_on_the_results": {"notes": ["Its formation energy is from hcp Fe (space group P6_3/mmc, antiferromagnetic in AM05, unlike the real metal; AM05 puts this form 46 meV per atom lower than bcc Fe), fcc Mn (space group Fm-3m, not its usual form) and α-Ga (space group Cmce)."]}}, {"method": "BLYP", "program": "our DFT code", "values": {"formation energy": 0.022}, "magnetic_order": "antiferromagnetic", "vCPU_hours": 0.3, "longest_run": "Our DFT code, BLYP relaxation (8 atoms, 2,048 k-points, spin-polarised, 5 steps): 17 s on 16 vCPUs (AMD EPYC)"}, {"method": "PBE", "program": "VASP 6.6.1", "values": {"formation energy": -0.066}, "magnetic_order": "antiferromagnetic"}, {"method": "PBE", "program": "our DFT code", "values": {"formation energy": -0.067}, "magnetic_order": "antiferromagnetic", "vCPU_hours": 0.61, "longest_run": "Our DFT code, PBE single point with band energies (8 atoms, 2,744 k-points, bands at 348 k-points, spin-polarised): 40 s on 16 vCPUs (AMD EPYC)"}, {"method": "PBEsol", "program": "our DFT code", "values": {"formation energy": -0.092}, "magnetic_order": "antiferromagnetic", "vCPU_hours": 1.2, "longest_run": "Our DFT code, PBEsol relaxation (16 atoms, 1,728 k-points, spin-polarised, 5 steps): 48 s on 16 vCPUs (AMD EPYC)", "notes_on_the_results": {"notes": ["Its formation energy is from hcp Fe (space group P6_3/mmc, antiferromagnetic in PBEsol, unlike the real metal; PBEsol puts this form 37 meV per atom lower than bcc Fe), α-Mn (space group I-43m, taken as ferrimagnetic, unlike the real metal) and α-Ga (space group Cmce)."]}}, {"method": "PBEsol", "program": "VASP 6.6.1", "values": {"formation energy": -0.089}, "magnetic_order": "antiferromagnetic", "notes_on_the_results": {"notes": ["Its formation energy is from hcp Fe (space group P6_3/mmc, antiferromagnetic in PBEsol, unlike the real metal; PBEsol puts this form 36 meV per atom lower than bcc Fe), α-Mn (space group I-43m, taken as ferrimagnetic, unlike the real metal) and α-Ga (space group Cmce)."]}}, {"method": "revPBE", "program": "our DFT code", "values": {"formation energy": -0.047}, "magnetic_order": "antiferromagnetic", "vCPU_hours": 0.45, "longest_run": "Our DFT code, revPBE single point (8 atoms, 2,048 k-points, spin-polarised): 30 s on 4 vCPUs (AMD EPYC)"}, {"method": "RPBE", "program": "our DFT code", "values": {"formation energy": -0.039}, "magnetic_order": "antiferromagnetic", "vCPU_hours": 0.65, "longest_run": "Our DFT code, RPBE relaxation (4 atoms, 9×9×9 k-mesh, spin-polarised, 9 steps): 54 s on 4 vCPUs (AMD EPYC)"}], "GGAs with dispersion forces": [{"method": "BEEF-vdW", "program": "VASP 6.6.1", "values": {"formation energy": -0.041}, "magnetic_order": "antiferromagnetic"}, {"method": "optB88-vdW", "program": "VASP 6.6.1", "values": {"formation energy": -0.067}, "magnetic_order": "antiferromagnetic"}, {"method": "PBE+D3", "program": "our DFT code", "values": {"formation energy": -0.13}, "magnetic_order": "antiferromagnetic", "vCPU_hours": 0.52, "longest_run": "Our DFT code, PBE+D3 relaxation (4 atoms, 5,488 k-points, spin-polarised, 4 steps): 24 s on 4 vCPUs (AMD EPYC)"}, {"method": "rev-vdW-DF2", "program": "VASP 6.6.1", "values": {"formation energy": -0.088}, "magnetic_order": "antiferromagnetic"}, {"method": "revPBE+D3", "program": "our DFT code", "values": {"formation energy": -0.149}, "magnetic_order": "antiferromagnetic", "vCPU_hours": 0.5, "longest_run": "Our DFT code, revPBE+D3 single point with band energies (8 atoms, 2,744 k-points, bands at 356 k-points, spin-polarised): 28 s on 16 vCPUs (AMD EPYC)"}, {"method": "rVV10", "program": "VASP 6.6.1", "values": {"formation energy": -0.063}, "magnetic_order": "antiferromagnetic"}, {"method": "vdW-DF-cx", "program": "VASP 6.6.1", "values": {"formation energy": -0.111}, "magnetic_order": "antiferromagnetic", "notes_on_the_results": {"notes": ["Its formation energy is from ferromagnetic bcc Fe (space group Im-3m), antiferromagnetic fcc Mn (space group Fm-3m, not its usual form) and α-Ga (space group Cmce)."]}}, {"method": "vdW-DF2", "program": "VASP 6.6.1", "values": {"formation energy": 0.046}, "magnetic_order": "antiferromagnetic"}, {"method": "vdW-DF3-opt2", "program": "VASP 6.6.1", "values": {"formation energy": -0.092}, "magnetic_order": "antiferromagnetic", "notes_on_the_results": {"notes": ["Its formation energy is from ferromagnetic bcc Fe (space group Im-3m), antiferromagnetic fcc Mn (space group Fm-3m, not its usual form) and α-Ga (space group Cmce)."]}}, {"method": "BEEF-vdW, with its ensemble's spread", "program": "VASP 6.6.1", "relaxed_again_from": "r²SCAN", "magnetic_order_of_its_ground_state": "antiferromagnetic, undecided", "uncertainty_of_the_calculation": {"formation energy": 0.08}, "values": {"formation energy": -0.058}}], "meta-GGAs": [{"method": "LAK", "program": "VASP 6.6.1", "values": {"formation energy": -0.031}, "magnetic_order": "ferromagnetic", "notes_on_the_results": {"notes": ["Its relaxed structure has space group I4/mmm, to within 0.1 Å."]}}, {"method": "MS2", "program": "VASP 6.6.1", "notes": ["In our tests on magnetic metals, MS2's runs in VASP on one structure settled in states up to 0.17 eV per atom apart."], "values": {"formation energy": -0.157}, "magnetic_order": "ferrimagnetic, undecided", "notes_on_the_results": {"notes": ["Its formation energy is from ferromagnetic bcc Fe (space group Im-3m), antiferromagnetic distorted δ-Mn (space group I4/mmm, not its usual form) and α-Ga (space group Cmce)."]}}, {"method": "OFR2", "program": "VASP 6.6.1", "notes": ["In our tests this functional took one or more elements, which it isn't run on, to energies that seem too low by over 0.1 eV per atom. A compound could do the same."], "values": {"formation energy": -0.072}, "magnetic_order": "antiferromagnetic"}, {"method": "revTPSS", "program": "VASP 6.6.1", "notes": ["In our tests this functional took one or more elements, which it isn't run on, to energies that seem too low by over 0.1 eV per atom. A compound could do the same."], "values": {"formation energy": -0.139}, "magnetic_order": "antiferromagnetic"}, {"method": "r²SCAN", "program": "our DFT code", "values": {"formation energy": -0.054, "cohesive energy": 3.9}, "magnetic_order": "antiferromagnetic, undecided", "vCPU_hours": 0.84, "longest_run": "Our DFT code, r²SCAN single point (8 atoms, 256 k-points, spin-polarised, light settings): 46 s on 4 vCPUs (AMD EPYC)", "notes_on_the_results": {"notes": ["Its formation energy is from ferromagnetic bcc Fe (space group Im-3m), antiferromagnetic δ-Mn (space group Im-3m, lower in r²SCAN than its usual form) and α-Ga (space group Cmce)."]}}, {"method": "r²SCAN", "program": "VASP 6.6.1", "values": {"formation energy": -0.051, "cohesive energy": 3.9}, "magnetic_order": "antiferromagnetic, undecided", "notes_on_the_results": {"notes": ["Its formation energy is from ferromagnetic bcc Fe (space group Im-3m), antiferromagnetic δ-Mn (space group Im-3m, lower in r²SCAN than its usual form) and α-Ga (space group Cmce)."]}}, {"method": "r²SCAN", "program": "ABINIT 10.8.3", "values": {"formation energy": -0.051}, "magnetic_order": "antiferromagnetic, undecided", "notes_on_the_results": {"notes": ["Its formation energy is from ferromagnetic bcc Fe (space group Im-3m), antiferromagnetic δ-Mn (space group Im-3m, lower in r²SCAN than its usual form) and α-Ga (space group Cmce)."]}}, {"method": "r²SCAN+D3", "program": "our DFT code", "values": {"formation energy": -0.07}, "magnetic_order": "antiferromagnetic", "vCPU_hours": 0.79, "longest_run": "Our DFT code, r²SCAN+D3 relaxation (8 atoms, 392 k-points, spin-polarised, 16 steps): 24 s on 16 vCPUs (AMD EPYC)"}, {"method": "r²SCAN+D4", "program": "our DFT code", "values": {"formation energy": -0.066}, "magnetic_order": "antiferromagnetic", "vCPU_hours": 1.0, "longest_run": "Our DFT code, r²SCAN+D4 relaxation (8 atoms, 384 k-points, spin-polarised, 9 steps): 72 s on 16 vCPUs (Intel Xeon)"}, {"method": "r²SCAN+rVV10", "program": "our DFT code", "values": {"formation energy": -0.065, "cohesive energy": 4.15}, "magnetic_order": "antiferromagnetic", "vCPU_hours": 1.3, "longest_run": "Our DFT code, r²SCAN+rVV10 relaxation (8 atoms, 384 k-points, spin-polarised, 9 steps): 56 s on 16 vCPUs (Intel Xeon)", "notes_on_the_results": {"notes": ["Its formation energy is from ferromagnetic bcc Fe (space group Im-3m), antiferromagnetic δ-Mn (space group Im-3m, lower in r²SCAN+rVV10 than its usual form) and α-Ga (space group Cmce)."]}}], "hybrid functionals": [{"method": "B3LYP", "program": "our DFT code", "values": {"formation energy": -0.005}, "magnetic_order": "antiferromagnetic", "vCPU_hours": 28, "longest_run": "Our DFT code, B3LYP relaxation (8 atoms, 216 k-points, spin-polarised, 6 steps): 62 min on 16 vCPUs (Intel Xeon)"}, {"method": "HSE06", "program": "our DFT code", "values": {"formation energy": -0.038}, "magnetic_order": "antiferromagnetic", "vCPU_hours": 5.7, "longest_run": "Our DFT code, HSE06 relaxation (8 atoms, 216 k-points, spin-polarised, 6 steps): 10 min on 16 vCPUs (AMD EPYC)"}, {"method": "HSEsol", "program": "our DFT code", "values": {"formation energy": -0.043}, "magnetic_order": "antiferromagnetic", "vCPU_hours": 7.6, "longest_run": "Our DFT code, HSEsol relaxation (8 atoms, 216 k-points, spin-polarised, 5 steps): 9.0 min on 16 vCPUs (AMD EPYC)"}, {"method": "PBE0", "program": "our DFT code", "values": {"formation energy": -0.046}, "magnetic_order": "antiferromagnetic", "vCPU_hours": 14, "longest_run": "Our DFT code, PBE0 relaxation (8 atoms, 216 k-points, spin-polarised, 7 steps): 16 min on 16 vCPUs (AMD EPYC)"}, {"method": "r²SCAN0", "program": "our DFT code", "values": {"formation energy": -0.048}, "magnetic_order": "antiferromagnetic", "vCPU_hours": 14, "longest_run": "Our DFT code, r²SCAN0 relaxation (8 atoms, 216 k-points, spin-polarised, 8 steps): 17 min on 16 vCPUs (AMD EPYC)"}, {"method": "r²SCANh", "program": "our DFT code", "values": {"formation energy": -0.029}, "magnetic_order": "antiferromagnetic", "vCPU_hours": 7.4, "longest_run": "Our DFT code, r²SCANh relaxation (8 atoms, 216 k-points, spin-polarised, 5 steps): 8.4 min on 16 vCPUs (AMD EPYC)"}], "the RPA": [{"method": "RPA", "program": "VASP 6.6.1", "structure_from": "r²SCAN", "magnetic_order_of_its_ground_state": "antiferromagnetic, undecided", "qualified_as": {"formation energy": "from α-Mn"}, "uncertainty_of_the_calculation": {"formation energy": 0.06, "cohesive energy": 0.31}, "notes": ["In our two tests on magnetic alloys the RPA was no surer than r²SCAN.", "The RPA's orbitals, r²SCAN's and not PBEsol's, were chosen here partly because they matched measured energies and volumes slightly better, in tests that may have included this crystal."], "values": {"formation energy": -0.1, "cohesive energy": 3.51}}]}, "without_a_value": [{"methods": ["optB86b-vdW in VASP"], "why": "It ran, and gave no value of this that we count. Its report says: Elemental Fe couldn't be calculated in optB86b-vdW, so there is no formation energy."}, {"methods": ["PBE+U in our DFT code"], "why": "Our set-up doesn't run it: PBE+U's Hubbard U and elements' energies were fitted to oxides, and don't hold in an alloy."}, {"methods": ["SCAN in VASP"], "why": "Our set-up doesn't run it."}, {"methods": ["r²SCAN-L in VASP"], "why": "Our set-up doesn't run it."}, {"methods": ["AFQMC on cohesion, on r²SCAN in our DFT code"], "why": "Our set-up doesn't run it: As it's set up here, AFQMC walks closed shells at one k-point, so it takes only an insulator without moments, and this crystal isn't one."}, {"methods": ["diffusion Monte Carlo on cohesion, on r²SCAN in our DFT code"], "why": "Our set-up doesn't run it: As it's set up here, diffusion Monte Carlo takes only an insulator without moments, and this crystal isn't one."}], "notes_on_the_results": {"notes_on_several_methods": [{"methods": ["BLYP", "PBE", "revPBE", "RPBE", "BEEF-vdW"], "note": "Its formation energy is from ferromagnetic bcc Fe (space group Im-3m), α-Mn (space group I-43m, taken as ferrimagnetic, unlike the real metal) and α-Ga (space group Cmce)."}, {"methods": ["optB88-vdW", "PBE+D3", "rev-vdW-DF2", "revPBE+D3", "rVV10", "vdW-DF2", "OFR2", "revTPSS"], "note": "Its formation energy is from ferromagnetic bcc Fe (space group Im-3m), antiferromagnetic γ-Mn (space group I4/mmm, not its usual form) and α-Ga (space group Cmce)."}, {"methods": ["BEEF-vdW, with its ensemble's spread", "r²SCAN", "r²SCAN+D3", "r²SCAN+D4", "r²SCAN+rVV10", "RPA"], "note": "Its relaxed structure has space group I4/mmm."}, {"methods": ["LAK", "r²SCAN+D3", "r²SCAN+D4", "B3LYP", "HSE06", "HSEsol", "PBE0", "r²SCAN0", "r²SCANh"], "note": "Its formation energy is from ferromagnetic bcc Fe (space group Im-3m), antiferromagnetic δ-Mn (space group Im-3m, not its usual form) and α-Ga (space group Cmce)."}, {"methods": ["B3LYP", "HSE06", "HSE06+D3", "HSEsol", "PBE0", "r²SCAN0", "r²SCANh"], "note": "Its relaxed structure has space group I4mm."}]}}